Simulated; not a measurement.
{"formula": "Y2Co3Ru3B4", "space_group": "P2/m", "property": "plasma frequency and Fermi velocity", "method": {"name": "r²SCAN", "program": "The DFT code and BoltzTraP2 26.3.1", "known_error": "In our tests on 28 metals, its plasma frequencies missed the measured ones by 13% in the median and were mostly too high, most of all in the magnets Fe and FeSn, at 1.7 and 2.6 times the measured."}, "notes": ["BoltzTraP2 interpolated the bands from 2822 irreducible k-points. The sums over the Fermi surface are at 300 K, without spin–orbit coupling. The plasma frequency is Drude's, unscreened. All electrons are taken to have one mean free path λ, which isn't calculated. Correlations that make electrons heavier are left out.", "These are the figures of the magnetic order that is given, and can change much with that order.", "The remaining notes are on the crystal's structure and ground state.", "r²SCAN puts the magnetic metals Cr, Fe and Co too low in energy beside many of their compounds, so one that has been made can seem unstable, most of all where that element is among its competing phases.", "r²SCAN can give a metal moments that are too large, or that the real one lacks, and can choose the wrong order."], "values": {"plasma_frequency_eV": 3.14, "rms_fermi_velocity_1e5_m_per_s": 3.18, "resistivity_times_mean_free_path_1e-16_ohm_m2": 17.6, "lowest_plasma_frequency_eV": 2.58, "highest_plasma_frequency_eV": 3.89, "resistivity_times_mean_free_path_along_best_axis_1e-16_ohm_m2": 12.3, "resistivity_times_mean_free_path_along_worst_axis_1e-16_ohm_m2": 23.8, "spin_polarisation_of_current_percent": 4}, "structure": {"cell": {"a": 5.127, "b": 3.012, "c": 9.339, "beta": 92.09}, "sites": [["Y", "2m", 0.2623, 0, 0.2421], ["Co", "1b", 0, 0.5, 0], ["Co", "1e", 0.5, 0.5, 0], ["Co", "1f", 0, 0.5, 0.5], ["Ru", "1h", 0.5, 0.5, 0.5], ["Ru", "2n", 0.2331, 0.5, 0.7552], ["B", "2m", 0.2432, 0, 0.5863], ["B", "2m", 0.2451, 0, 0.9258]], "relaxed_in": "r²SCAN", "starting_structure": "a calculated one, made by putting other elements into a structure from the Materials Project or the Crystallography Open Database and relaxing it with the learned potential PET-OMat"}, "ground_state": {"method": "r²SCAN", "program": "dft", "energy_above_hull_meV_per_atom": 36, "magnetic_order": "ferrimagnetic"}, "notes_on_the_results": {"notes": ["The plasma frequency is 3.89 eV along b, 2.77 at 6° from [101] and 2.58 at 26° from [10−1], with a root mean square of 3.14.", "The resistivity times λ is 12.3 × 10⁻¹⁶ Ω m² along b, 21.2 at 13° from [101] and 23.8 at 19° from [10−1], with a harmonic mean of 17.6.", "The mean plasma frequency is 2.27 eV for the majority spin and 2.17 eV for the minority spin, which add in squares. In these sums the two spins have 0.20 and 0.24 states per eV and atom, with root-mean-square velocities of 3.40 and 2.99 × 10⁵ m/s. With one relaxation time, the current's spin polarisation is 4%, in favour of the majority spin."]}, "run_times": {"this_property": ["r²SCAN single point with band energies, 12 runs (12 atoms, 616 k-points, spin-polarised): from 28 s (bands at 147 k-points) to 1.8 min (bands at 320 k-points) on 16 vCPUs (AMD EPYC), summing to 8.4 min.", "BoltzTraP2, band interpolation and Boltzmann transport, 4 runs (12 atoms): from 6 s (11 bands, 147 irreducible k-points) to 57 s (12 bands, 2,822 irreducible k-points) on 4 vCPUs (AMD EPYC), summing to 79 s.", "Together these used 2.3 vCPU-hours."]}}